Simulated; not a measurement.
{"formula": "LiRuF6", "space_group": "R-3", "property": "infrared spectrum", "method": {"name": "r²SCAN, from the harmonic vibrations at Γ and the Born charges, with those charges from Berry phases, and with the electronic permittivity in HSE06", "program": "dft", "known_error": "In our tests of r²SCAN on 200 measured infrared and Raman lines of 41 crystals, half of the frequencies were within 1.6% and nine in ten within 7%, soft ones worst, but no intensity was compared with a measurement; none of those tests was on a magnet."}, "notes": ["In our tests HSE06's electronic permittivity was 5% below the measured one in MnO, and 7 to 25% below PBEsol+U's in four oxides.", "By symmetry, the optical modes are 3Ag + 3Eg, seen in Raman spectra alone; and 4Au + 4Eu, seen in infrared spectra alone.", "Only a few kinds of bond are examined in naming a mode's motion, so it may also stretch others.", "The magnetic order has less symmetry than the atoms, and the modes are averaged over its domains, so any splitting that it causes is left out.", "The lines are at their harmonic, transverse frequencies. Stability away from Γ wasn't calculated. Intensities are areas, averaged over directions and for a mole of the formula as it's written. A relative one has the largest as 100, and is null where symmetry forbids the line. Brackets give the direction of the field that is absorbed. Only the main shares of the kinetic energy are given.", "The remaining notes are on the crystal's structure and ground state.", "r²SCAN can choose the wrong magnetic order, or give one to a crystal that really has none."], "caution": "The crystal's structure or ground state is in some doubt; see the notes after the results.", "values": {"infrared_active_lines": 8, "strongest_line_cm-1": 631, "its_intensity_km_per_mol": 987, "total_intensity_km_per_mol": 2759, "highest_polar_longitudinal_frequency_cm-1": 729, "lines": [{"frequency_cm-1": 103, "symmetry": "Eg", "relative_intensity": null, "raman_active": true, "kinetic_energy": "F 100%", "motion": "turns RuF₆ groups"}, {"frequency_cm-1": 142, "symmetry": "Ag", "relative_intensity": null, "raman_active": true, "kinetic_energy": "F 100%", "motion": "turns RuF₆ groups"}, {"frequency_cm-1": 206, "symmetry": "Eu (⊥ c)", "relative_intensity": 2, "raman_active": false, "kinetic_energy": "F 98%", "motion": "bends RuF₆ groups"}, {"frequency_cm-1": 227, "symmetry": "Au (∥ c)", "relative_intensity": 3, "raman_active": false, "kinetic_energy": "F 90%", "motion": "bends RuF₆ groups"}, {"frequency_cm-1": 266, "symmetry": "Au (∥ c)", "relative_intensity": 26, "raman_active": false, "kinetic_energy": "F 61%, Li 23%, Ru 17%", "motion": "bends RuF₆ groups"}, {"frequency_cm-1": 267, "symmetry": "Eu (⊥ c)", "relative_intensity": 43, "raman_active": false, "kinetic_energy": "Li 42%, F 42%, Ru 16%", "motion": "bends RuF₆ groups"}, {"frequency_cm-1": 273, "symmetry": "Eg", "relative_intensity": null, "raman_active": true, "kinetic_energy": "F 100%", "motion": "bends RuF₆ groups"}, {"frequency_cm-1": 276, "symmetry": "Ag", "relative_intensity": null, "raman_active": true, "kinetic_energy": "F 100%", "motion": "bends RuF₆ groups"}, {"frequency_cm-1": 315, "symmetry": "Au (∥ c)", "relative_intensity": 22, "raman_active": false, "kinetic_energy": "Li 62%, F 29%"}, {"frequency_cm-1": 316, "symmetry": "Eu (⊥ c)", "relative_intensity": 39, "raman_active": false, "kinetic_energy": "Li 52%, F 38%"}, {"frequency_cm-1": 575, "symmetry": "Eg", "relative_intensity": null, "raman_active": true, "kinetic_energy": "F 100%", "motion": "stretches Ru–F antisymmetrically"}, {"frequency_cm-1": 631, "symmetry": "Eu (⊥ c)", "relative_intensity": 100, "raman_active": false, "kinetic_energy": "F 71%, Ru 28%", "motion": "stretches Ru–F antisymmetrically"}, {"frequency_cm-1": 641, "symmetry": "Au (∥ c)", "relative_intensity": 45, "raman_active": false, "kinetic_energy": "F 69%, Ru 29%", "motion": "stretches Ru–F antisymmetrically"}, {"frequency_cm-1": 663, "symmetry": "Ag", "relative_intensity": null, "raman_active": true, "kinetic_energy": "F 100%", "motion": "stretches Ru–F symmetrically"}]}, "structure": {"cell": {"a": 5.026, "c": 13.505}, "sites": [["Li", "3a", 0, 0, 0], ["Ru", "3b", 0, 0, 0.5], ["F", "18f", 0.0141, 0.3831, 0.2467]], "relaxed_in": "r²SCAN", "starting_structure": "a calculated one from the Materials Project"}, "ground_state": {"method": "r²SCAN", "program": "dft", "energy_above_hull_meV_per_atom": 0, "magnetic_order": "antiferromagnetic"}, "notes_on_the_results": {"notes": ["The Born charges, as means over directions and each element's atoms, are 1.42 for Li, 4.40 for Ru and −0.97 for F. A line's dipole needn't follow from the mean Born charges, since their principal values run from −1.96 to −0.45 for F.", "The remaining notes are on the crystal's structure and ground state.", "Without a U, the gap in r²SCAN of a compound with moments on an open d shell can be several times too narrow.", "The ground state leaves out spin–orbit coupling, which is strong on Ru, and can change or remove the moments, and with them the order and any gap."]}, "run_times": {"this_property": ["r²SCAN finite-difference Γ-point phonons with their ground state (16 atoms, 72 k-points, spin-polarised): 3.6 min on 16 vCPUs (Intel Xeon).", "r²SCAN single point with Berry-phase polarisation, 25 runs (16 atoms, 144 k-points, spin-polarised): 11 to 51 s each on 16 vCPUs, summing to 12 min.", "HSE06 single point (16 atoms, 24 k-points, spin-polarised): 10 s on 16 vCPUs (AMD EPYC).", "HSE06 DFPT permittivity and Born charges with their ground state (16 atoms, 24 k-points, further k-points of its own for the field's response, spin-polarised): 2.2 min on 16 vCPUs (AMD EPYC).", "Together these used 4.7 vCPU-hours."]}}